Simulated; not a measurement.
{"formula": "Nb6VZn", "space_group": "I4/mmm", "property": "relaxed structure and formation energy", "method": {"name": "r²SCAN", "program": "dft", "known_error": "On magnetic metals in our tests, it missed measured formation enthalpies by 0.08 eV per atom and volumes by 2% on average. Its competing phases and elements may have used any of our builds. Put on one zero, their energies agreed within 0.13 meV per atom in nine of ten, but about one magnetic run in fifty ended in another state."}, "notes": ["A learned potential took the relaxation's first steps, and DFT finished it. No distortion of lower symmetry was looked for, except any that an order of spins or orbitals brings, so the crystal may be unstable against one.", "The hull is built from a list of measured and predicted phases of these elements, in the same method. Most of those were relaxed by a learned potential and then loosely by DFT, which in a few left the potential's cell as it was.", "In our tests the cohesive energies of 22 transition metals missed by 0.4 eV per atom on average, and a compound carries its elements' errors in proportion.", "The states at the Fermi level are averaged over about 0.1 eV.", "A label such as Nb1 counts that element's sites, in the structure's order.", "The formation energy is relative to bcc Nb, bcc V and hcp Zn.", "Our list of phases has no other structure of this formula, so none was compared.", "r²SCAN can give a metal moments that are too large, or that the real one lacks, and can choose the wrong order."], "values": {"formation_energy_eV_per_atom": 0.042, "energy_above_hull_meV_per_atom": 101, "cohesive_energy_eV_per_atom": 5.55, "band_gap_eV": 0.0, "states_at_fermi_level_per_eV_per_atom": 1.03, "unenhanced_sommerfeld_coefficient_mJ_per_K2_per_mol_of_atoms": 2.42, "density_g_per_cm3": 8.15, "volume_Å3_per_atom": 17.15, "magnetic_order": "antiferromagnetic", "kind_of_order_is_decided_in_this_method": true, "net_moment_μB_per_formula_unit": 0.0, "dimensions_of_bonding": 3, "is_polar": false, "nearest_neighbours_Å": {"Nb–V": 2.79, "Nb–Zn": 2.79, "Nb–Nb": 2.81}, "neighbours": {"Nb1": "12 Nb (4 at 2.81, 4 at 2.87 and 4 at 3.30 Å), 1 V at 3.10 Å and 1 Zn at 3.21 Å", "Nb2": "2 V at 2.79 Å, 2 Zn at 2.79 Å and 10 Nb at 2.81 to 3.30 Å", "V": "10 Nb (8 at 2.79 and 2 at 3.10 Å) and 4 Zn at 3.30 Å", "Zn": "10 Nb (8 at 2.79 and 2 at 3.21 Å) and 4 V at 3.30 Å"}, "lowest_mixture_of_other_formulas": [{"formula": "Nb", "share_of_atoms": 0.58}, {"formula": "Nb6Zn7", "space_group": "R-3m", "share_of_atoms": 0.232, "formation_energy_eV_per_atom": -0.204, "structure_is_from": "the Materials Project"}, {"formula": "NbV2", "space_group": "P6_3/mmc", "share_of_atoms": 0.188, "formation_energy_eV_per_atom": -0.063, "structure_is_by_analogy": true}], "energy_above_that_mixture_meV_per_atom": 101}, "structure": {"cell": {"a": 4.665, "c": 12.611}, "sites": [["Nb", "4e", 0, 0, 0.2456], ["Nb", "8g", 0, 0.5, 0.1221], ["V", "2a", 0, 0, 0], ["Zn", "2b", 0, 0, 0.5]], "relaxed_in": "r²SCAN", "before_relaxation": {"source": "a calculated one from the Alexandria database", "space_group": "I4/mmm", "cell": {"a": 4.657, "c": 12.798}, "sites": [["Nb", "4e", 0, 0, 0.245], ["Nb", "8g", 0, 0.5, 0.1216], ["V", "2a", 0, 0, 0], ["Zn", "2b", 0, 0, 0.5]]}}, "run_times": {"relaxation_and_ground_state": ["The learned potential PET-OMat, first guess at the structure, which DFT may not use (8 atoms): 9 s on 4 vCPUs (Intel Xeon).", "r²SCAN single point, 8 runs: from 7 s (8 atoms, 243 k-points, light settings) to 50 s (8 atoms, 800 k-points, spin-polarised) on 4 vCPUs (Intel Xeon), summing to 3.0 min.", "r²SCAN single point, 5 runs (spin-polarised): from 19 s (16 atoms, 128 k-points, light settings) to 50 s (32 atoms, 128 k-points, light settings) on 16 vCPUs, summing to 2.9 min.", "r²SCAN relaxation, 2 runs (spin-polarised): 18 s (8 atoms, 256 k-points, 7 steps) and 21 s (16 atoms, 128 k-points, 5 steps) on 16 vCPUs.", "r²SCAN single point with band energies (16 atoms, 400 k-points, bands at 138 k-points, spin-polarised): 78 s on 16 vCPUs (Intel Xeon).", "Together these used 90 vCPU-minutes."]}}